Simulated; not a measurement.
{"formula": "Co2Te3O8", "space_group": "C2/c", "property": "dielectric response", "method": {"name": "r²SCAN+U (U = 2.3 eV on Co) finite displacements for the vibrations and the Born charges, by forces and Berry phases, and PBEsol+U (U = 3.32 eV on Co) perturbation theory for the electronic permittivity, at 0 K, in its magnetic order", "program": "dft", "known_error": "In our tests on magnetic insulators, nearly all with a U, PBEsol's electronic permittivity on its own structures was typically 17% above the measured one (17 crystals, whose mean errors ran from 5 to 40%), and in CrN, where it stood in as it does here, both permittivities were about 35% above those of one measured film."}, "notes": ["The indices and the reflectance, at normal incidence, hold well below the gap and above the vibrations, and the polarisability is by Clausius and Mossotti's relation. A single permittivity is a mean over directions, and the single index and the reflectance follow from the mean electronic permittivity. The principal indices are listed lowest first, and the birefringence is their spread.", "Tensors have x along a and y in the plane of a and b, and a Born tensor is that of the atom at its site's listed position, with a row for each direction of the field. An element's sites are numbered in the structure's order.", "The listed frequencies are harmonic, at Γ and transverse, with each degenerate set given once. Stability away from Γ wasn't calculated.", "The values leave out spin–orbit coupling.", "The remaining notes are on the crystal's structure and ground state.", "In our tests on oxides, the gap in r²SCAN with a U missed measured ones by 0.5 eV on average, and was about as often too wide as too narrow.", "r²SCAN+U can choose the wrong magnetic order, or give one to a crystal that really has none."], "caution": "Some of these results are doubtful; see the notes after them.", "values": {"static_permittivity": 15.8, "electronic_permittivity": 4.69, "ionic_permittivity": 11.1, "refractive_index": 2.17, "principal_refractive_indices": [2.07, 2.114, 2.306], "birefringence": 0.237, "reflectance_below_the_gap": 0.136, "electronic_polarisability_Å3_per_formula_unit": 25.2, "static_permittivity_tensor": [[21.6, 0, -6.7], [0, 9.55, 0], [-6.7, 0, 16.1]], "electronic_permittivity_tensor": [[4.78, 0, -0.41], [0, 4.28, 0], [-0.41, 0, 5.01]], "born_charges_e": [{"site": "Co", "mean": 2.34, "tensor": [[2.18, 0.32, -0.01], [0.3, 2.54, 0.14], [0.27, -0.28, 2.29]]}, {"site": "Te1", "mean": 3.81, "tensor": [[5.21, 0, -1.45], [0, 1.44, 0], [-1.22, 0, 4.77]]}, {"site": "Te2", "mean": 3.94, "tensor": [[3.66, 1.62, -0.73], [1.04, 3.76, 0.27], [-0.72, -0.21, 4.41]]}, {"site": "O1", "mean": -1.93, "tensor": [[-2.19, -0.52, -0.48], [-0.21, -1.16, 0.22], [-0.44, -0.32, -2.44]]}, {"site": "O2", "mean": -2.27, "tensor": [[-2.66, 1.13, 1.51], [0.09, -1.87, -0.75], [0.93, -1.07, -2.28]]}, {"site": "O3", "mean": -1.85, "tensor": [[-1.16, -0.34, -0.03], [-0.59, -1.85, -0.57], [-0.53, -0.17, -2.55]]}, {"site": "O4", "mean": -2.13, "tensor": [[-2.43, -0.24, 0.47], [-0.32, -2.14, 0.38], [1.09, 0.33, -1.82]]}], "infrared_active_frequencies_cm-1": [64, 88, 111, 117, 124, 137, 142, 149, 168, 179, 180, 206, 221, 226, 237, 254, 276, 283, 295, 336, 355, 381, 399, 409, 460, 467, 493, 510, 534, 590, 630, 663, 680, 712, 727, 737], "permittivity_that_each_adds": [0.06, 0.06, 0.0, 2.07, 0.75, 0.02, 0.79, 0.2, 0.58, 0.12, 0.89, 0.3, 0.22, 1.35, 0.04, 0.13, 0.51, 0.68, 0.18, 0.0, 0.54, 0.22, 0.07, 0.03, 0.15, 0.14, 0.12, 0.27, 0.19, 0.01, 0.04, 0.05, 0.22, 0.03, 0.03, 0.01], "other_optical_frequencies_cm-1": [55, 65, 83, 109, 118, 119, 125, 145, 146, 158, 185, 185, 196, 201, 239, 243, 252, 254, 271, 291, 295, 318, 318, 352, 361, 412, 419, 474, 507, 524, 535, 574, 625, 627, 633, 670, 709, 734, 748], "highest_polar_longitudinal_frequency_cm-1": 749}, "measured": ["Measured: highest zone-centre phonon 756 cm⁻¹ (powder, Raman in a diamond anvil cell)."], "structure": {"cell": {"a": 12.778, "b": 5.213, "c": 11.626, "beta": 98.92}, "sites": [["Co", "8f", 0.2288, 0.2006, 0.3514], ["Te", "4e", 0, 0.8488, 0.25], ["Te", "8f", 0.1359, 0.1945, 0.0552], ["O", "8f", 0.0793, 0.0737, 0.3559], ["O", "8f", 0.1138, 0.1198, 0.6393], ["O", "8f", 0.1976, 0.3694, 0.1909], ["O", "8f", 0.239, 0.4898, 0.9713]], "relaxed_in": "r²SCAN+U (U = 2.3 eV on Co)", "starting_structure": "a calculated one from the Materials Project"}, "ground_state": {"method": "r²SCAN+U", "program": "dft", "energy_above_hull_meV_per_atom": 0, "magnetic_order": "antiferromagnetic"}, "notes_on_the_results": {"notes": ["Perturbation theory here doesn't take r²SCAN with spin, so the electronic permittivity is PBEsol+U's, on the same structure. HSE06 gave no electronic permittivity. The response to a field didn't converge with the k-points of our usual mesh, and no finer one was run. So PBEsol stood in for HSE06, with a U of 3.32 eV on Co. In our tests PBEsol+U's value was 8 to 34% above HSE06's in seven magnets, and 81% in one with a narrow gap, so it doesn't compare well with another crystal's in HSE06.", "Of the 11.1 that the ions add to the mean permittivity, 2.07 comes from the vibration at 117 cm⁻¹ (kinetic energy 43% Te, 37% Co and 20% O), 1.35 from that at 226 cm⁻¹ (45% Co, 34% O and 21% Te) and 0.89 from that at 180 cm⁻¹ (67% O and 27% Te). The polar vibrations' mean frequency, weighted by what each adds and taken over inverse squares, is 170 cm⁻¹.", "The lowest optical vibration's kinetic energy is 62% Te, 21% O and 17% Co, and the highest one's 90% O.", "The structure's symmetry forbids piezoelectricity.", "A comparison in PBEsol, with a U of 3.32 eV on Co, on the crystal relaxed again, gave no result. One of its runs stopped before its end. That relaxation, and any run in PBEsol with phonons or Berry phases, count in this record's times, but not in its values.", "A separate calculation in HSE06, on the structure that is given, and free to go on to a finer k-mesh, gave a mean electronic permittivity of 4.01."]}, "run_times": {"this_property": ["r²SCAN+U finite-difference Γ-point phonons with their ground state (52 atoms, 12 k-points, spin-polarised): 31 min on 16 vCPUs (AMD EPYC).", "r²SCAN+U single point with Berry-phase polarisation, 40 runs (52 atoms, 20 k-points, spin-polarised): 30 to 89 s each on 16 vCPUs (AMD EPYC), summing to 49 min.", "HSE06 single point (52 atoms, 4 k-points, spin-polarised): 19 min on 16 vCPUs (AMD EPYC).", "HSE06 DFPT permittivity and Born charges with their ground state (52 atoms, 4 k-points, spin-polarised): 2.0 h on 32 vCPUs (AMD EPYC).", "PBEsol+U single point, 3 runs (52 atoms, spin-polarised): from 17 s (12 k-points) to 51 s (60 k-points) on 16 vCPUs (AMD EPYC), summing to 85 s.", "PBEsol+U search for the lowest filling of the orbitals (52 atoms, 4 k-points, spin-polarised, light settings): 2.8 min on 16 vCPUs (AMD EPYC).", "PBEsol+U single point (52 atoms, 60 k-points, spin-polarised): 23 s on 16 vCPUs (AMD EPYC).", "PBEsol+U single point with band energies, 4 runs (52 atoms, 60 k-points, spin-polarised): from 30 s (bands at 8 k-points) to 88 s (bands at 61 k-points) on 16 vCPUs (AMD EPYC), summing to 3.1 min.", "PBEsol+U DFPT permittivity and Born charges with their ground state (52 atoms, 4 k-points, spin-polarised): 14 min on 16 vCPUs (AMD EPYC).", "PBEsol+U DFPT permittivity and Born charges with their ground state (52 atoms, 24 k-points, 64-point k-mesh for the field's response in a reduced basis, spin-polarised): 19 min on 32 vCPUs (AMD EPYC).", "PBEsol+U relaxation (52 atoms, 12 k-points, spin-polarised, 9 steps): 60 s on 16 vCPUs (AMD EPYC).", "PBEsol+U single point with band energies, 3 runs (52 atoms, 60 k-points, spin-polarised): from 83 s (bands at 30 k-points) to 1.9 min (bands at 62 k-points) on 16 vCPUs (AMD EPYC), summing to 4.7 min.", "PBEsol+U DFPT Γ-point phonons, permittivity and Born charges with their ground state, unfinished (52 atoms, 24 k-points, spin-polarised): 2.6 h on 16 vCPUs (AMD EPYC).", "Together these used 148 vCPU-hours."]}}